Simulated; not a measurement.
{"formula": "Th3As2N2", "space_group": "C2/m", "property": "electric field gradients and quadrupole couplings", "method": {"name": "r²SCAN", "program": "dft", "known_error": "In our tests on 74 crystals, 83 quadrupole couplings of various elements lay typically 10% from the measured ones, and within 25% four times in five, though small ones can be far off."}, "notes": ["The gradients are for atoms at rest. Vzz is the tensor's principal value of largest size. A coupling is the size of eQVzz/h, for the isotope's tabulated quadrupole moment Q (Stone, IAEA, INDC(NDS)-0833, 2021). A site's number counts its element's sites in the structure's order.", "Spin–orbit coupling is left out, which can move the gradients at and beside Th. In our tests it moved some heavy elements' by next to nothing, and Bi's in Bi₂Se₃ by over half.", "We haven't compared a gradient at Th1 and Th2 with measurement, so the known error doesn't cover it."], "structure": {"cell": {"a": 12.738, "b": 4.053, "c": 7.254, "beta": 122.36}, "sites": [["Th", "2a", 0, 0, 0], ["Th", "4i", 0.1921, 0, 0.746], ["As", "4i", 0.431, 0, 0.6554], ["N", "4i", 0.2048, 0, 0.0841]], "relaxed_in": "r²SCAN", "starting_structure": "a calculated one from the Alexandria database"}, "values": {"sites": {"Th1": {"Vzz_1e21_V_per_m2": -53.1, "asymmetry": 0.08, "isotope": "229Th", "quadrupole_coupling_size_MHz": 3993, "highest_NQR_line_MHz": 1196}, "Th2": {"Vzz_1e21_V_per_m2": 53.3, "asymmetry": 0.35, "isotope": "229Th", "quadrupole_coupling_size_MHz": 4005, "highest_NQR_line_MHz": 1175}, "As": {"Vzz_1e21_V_per_m2": 10.0, "asymmetry": 0.19, "Vzz_axis": "along a", "isotope": "75As", "quadrupole_coupling_size_MHz": 75.3, "highest_NQR_line_MHz": 37.9}, "N": {"Vzz_1e21_V_per_m2": -0.7, "asymmetry": 0.76, "isotope": "14N", "quadrupole_coupling_size_MHz": 0.346, "highest_NQR_line_MHz": 0.326}}}, "ground_state": {"method": "r²SCAN", "program": "dft", "energy_above_hull_meV_per_atom": 0, "magnetic_order": "none"}, "notes_on_the_results": {"notes": ["By Löwdin's projections, As's p orbital along the axis of Vzz holds 1.27 electrons, and the two across it 1.33 each on average. These counts move charge from anions to cations, so they compare only between sites with like neighbours, and to about 0.03 electron. In our tests an imbalance of under 0.2 electron followed the gradient poorly.", "The remaining notes are on the crystal's structure and ground state.", "At its size, the gap in r²SCAN is typically 20 to 40% too narrow, by our tests, and can be under half the real one."]}, "run_times": {"this_property": ["r²SCAN single point with electric field gradients (7 atoms, 240 k-points): 26 s on 4 vCPUs (Intel Xeon).", "r²SCAN single point (7 atoms, 240 k-points): 29 s on 4 vCPUs (Intel Xeon).", "Together these used 3.7 vCPU-minutes."]}}